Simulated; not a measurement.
{"formula": "ZnIn2SeS3", "space_group": "P1", "property": "large polarons", "method": {"name": "r²SCAN+rVV10, by Fröhlich's model and Feynman's solution of it, from the band masses, the Born charges and the vibrations at Γ, with the response to a field in r²SCAN", "program": "dft", "known_error": "In our tests on six simple semiconductors and halides, the electrons' coupling lay within 20% of the value that follows from measurements in five (listed by Devreese, arXiv:cond-mat/0004497) and was half of it in CuCl (whose measured phonon we took from memory), and holes, edges of d or f bands and compounds of Pb, Bi or Po weren't tested."}, "notes": ["Spin–orbit coupling is left out. Where an edge is made of the levels of In or Se, other than s levels, it can change that carrier's mass severalfold, and the other values change with the mass.", "Masses are in electron masses, at the polar phonons' energy from each band edge, and α is the Fröhlich coupling. The model leaves out short-range forces, which can trap a carrier whatever its α.", "The remaining notes are on the crystal's structure and ground state.", "The gap in r²SCAN+rVV10 is typically 20 to 30% too narrow, by our tests."], "values": {"electron_frohlich_coupling": 0.56, "electron_polaron_binding_meV": 19, "electron_polaron_mass_m_e": 0.22, "hole_frohlich_coupling": 1.09, "hole_polaron_binding_meV": 36, "hole_polaron_mass_m_e": 0.74, "mean_longitudinal_polar_phonon_meV": 33}, "structure": {"cell": {"a": 5.517, "b": 5.527, "c": 6.79, "alpha": 113.39, "beta": 113.33, "gamma": 90.5}, "sites": [["Zn", "1a", 0, 0, 0], ["In", "1a", 0.5049, 0.492, 0.9967], ["In", "1a", 0.7464, 0.2371, 0.4915], ["Se", "1a", 0.1351, 0.6498, 0.7246], ["S", "1a", 0.3532, 0.3751, 0.2514], ["S", "1a", 0.6205, 0.0905, 0.744], ["S", "1a", 0.9047, 0.8644, 0.2512]], "relaxed_in": "r²SCAN+rVV10", "starting_structure": "a calculated one from the Open Quantum Materials Database"}, "ground_state": {"method": "r²SCAN+rVV10", "program": "dft", "energy_above_hull_meV_per_atom": 25, "magnetic_order": "none"}, "notes_on_the_results": {"notes": ["ε∞ is 5.92 and ε₀ is 9.29, and 1/ε∞ − 1/ε₀, as a mean over directions, is 0.0611. The longitudinal polar modes that screen most lie between 16 and 43 meV.", "Electrons, at Γ: the conductivity mass is 0.20, and α uses ⟨√m⟩² = 0.19. Summed over the polar modes, α is 0.56, and with a mean phonon of 33 meV the length √(ħ/2mω) is 24.5 Å. The polaron is bound by 18.5 meV, and its mass is 0.22.", "Holes, at Γ: the conductivity mass is 0.56, and α uses ⟨√m⟩² = 0.71. Summed over the polar modes, α is 1.09, and with a mean phonon of 33 meV the length √(ħ/2mω) is 12.8 Å. The polaron is bound by 35.9 meV, and its mass is 0.74. With the band's anisotropy, the coupling adds to the polaron's mass, to first order, as α = 1.60 would in a round band. By direction and band, the masses run from about 0.16 to 3.1 or more, so one mass stands for them only roughly.", "Each band within 0.12 eV of an edge is calculated out to 0.4 Å⁻¹ from it, and interpolated smoothly between the calculated directions. The conductivity mass is from the carriers' mean squared speed in those bands, by Boltzmann's weights. Their kT is set to two fifths of the phonons' energy, so that a parabolic band's current would be carried at that energy.", "For the coupling and the range of masses, a band is taken as a parabola in each direction, which understates α and the polaron's mass where it flattens further out. Where it doesn't reach the phonons' energy, the parabola is fitted where it comes nearest to that, and is rough. In the coupling, a split-off band counts by its Boltzmann factor at 300 K, or is left out if it's over 0.04 eV away and flat in some direction. A polaron's mass is the conductivity mass times the factor that Feynman's whole solution gives for the ellipsoid that best fits its band."]}, "run_times": {"this_property": ["r²SCAN+rVV10 finite-difference Γ-point phonons with their ground state (7 atoms, 100 k-points): 89 s on 16 vCPUs (AMD EPYC).", "r²SCAN DFPT permittivity and Born charges with their ground state (7 atoms, 100 k-points, 294-point k-mesh for the density and further k-points of its own for the field's response): 67 s on 16 vCPUs (AMD EPYC).", "r²SCAN+rVV10 single point with band energies (7 atoms, 4×4×4 k-mesh, bands at 189 k-points): 11 s on 16 vCPUs (AMD EPYC).", "r²SCAN+rVV10 single point with band energies (7 atoms, 4×4×4 k-mesh, bands at 190 k-points): 43 s on 4 vCPUs (Intel Xeon).", "Together these used 47 vCPU-minutes."]}}